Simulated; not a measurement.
{"formula": "Cu2Al2Te3S", "space_group": "C2", "property": "shifts of the vibrations at Γ with pressure", "method": {"name": "harmonic modes at Γ, from force constants by displacements in r²SCAN+rVV10, in cells with 2% less and more volume, with the shape and atoms relaxed", "program": "The DFT code, with our own scripts for the modes and their slopes", "known_error": "In our tests on 14 insulators without moments, half of 62 measured slopes, all under 10 cm⁻¹ per GPa, were met within 0.4, and nine in ten within 1.1."}, "notes": ["A Grüneisen parameter is −d ln ν/d ln V, and a slope is that times the frequency over the bulk modulus, both at zero pressure and 0 K.", "In our tests, two codes' Grüneisen parameters differed by up to 0.15 for lines above 170 cm⁻¹, and mostly by up to 0.4 for those from 90 to 150, and none under 90 was compared. For a line near 90 cm⁻¹ that pressure softens fast, they were −5.9 and −4.4.", "Polar modes are taken at their transverse frequencies.", "The cell's angles change too, so the axes' changes needn't add up to the volume's.", "The values leave out spin–orbit coupling.", "The remaining notes are on the crystal's structure and ground state.", "r²SCAN+rVV10 puts Cu's and Ag's filled d levels too high, so such a compound's gap is typically 0.6 to 1.1 eV too narrow, and can close."], "structure": {"cell": {"a": 12.879, "b": 5.823, "c": 5.836, "beta": 116.21}, "sites": [["Cu", "4c", 0.1137, 0, 0.8369], ["Al", "4c", 0.1178, 0.4522, 0.387], ["Te", "2a", 0, 0.7277, 0], ["Te", "4c", 0.2496, 0.7212, 0.7611], ["S", "2b", 0, 0.229, 0.5]], "relaxed_in": "r²SCAN+rVV10", "starting_structure": "a calculated one from the Open Quantum Materials Database"}, "values": {"highest_mode_slope_cm-1_per_GPa": 10.0, "highest_mode_gruneisen_parameter": 1.65, "least_gruneisen_parameter_of_modes_from_50_cm-1": -1.1, "modes": [{"frequency_cm-1": 63, "symmetry": "A", "allowed_in": "Raman and infrared", "gruneisen_parameter": -1.1, "slope_cm-1_per_GPa": -1.1, "kinetic_energy_and_motion": "Te 47%, Cu 46%"}, {"frequency_cm-1": 66, "symmetry": "B", "allowed_in": "Raman and infrared", "gruneisen_parameter": -0.7, "slope_cm-1_per_GPa": -0.7, "kinetic_energy_and_motion": "Cu 47%, Te 46%"}, {"frequency_cm-1": 88, "symmetry": "A", "allowed_in": "Raman and infrared", "gruneisen_parameter": -0.2, "slope_cm-1_per_GPa": -0.3, "kinetic_energy_and_motion": "Te 59%, Cu 31%"}, {"frequency_cm-1": 88, "symmetry": "B", "allowed_in": "Raman and infrared", "gruneisen_parameter": 0.1, "slope_cm-1_per_GPa": 0.2, "kinetic_energy_and_motion": "Te 53%, Cu 34%"}, {"frequency_cm-1": 96, "symmetry": "A", "allowed_in": "Raman and infrared", "gruneisen_parameter": 0.2, "slope_cm-1_per_GPa": 0.3, "kinetic_energy_and_motion": "Te 54%, Cu 35%"}, {"frequency_cm-1": 101, "symmetry": "B", "allowed_in": "Raman and infrared", "gruneisen_parameter": -0.2, "slope_cm-1_per_GPa": -0.3, "kinetic_energy_and_motion": "Te 58%, Al 17%, Cu 15%"}, {"frequency_cm-1": 142, "symmetry": "A", "allowed_in": "Raman and infrared", "gruneisen_parameter": 2.7, "slope_cm-1_per_GPa": 5.9, "kinetic_energy_and_motion": "Cu 60%, Te 38%"}, {"frequency_cm-1": 148, "symmetry": "B", "allowed_in": "Raman and infrared", "gruneisen_parameter": 2.1, "slope_cm-1_per_GPa": 4.9, "kinetic_energy_and_motion": "Cu 65%, Te 33%"}, {"frequency_cm-1": 152, "symmetry": "B", "allowed_in": "Raman and infrared", "gruneisen_parameter": 2.3, "slope_cm-1_per_GPa": 5.4, "kinetic_energy_and_motion": "Te 57%, Cu 41%"}, {"frequency_cm-1": 157, "symmetry": "A", "allowed_in": "Raman and infrared", "gruneisen_parameter": 1.9, "slope_cm-1_per_GPa": 4.5, "kinetic_energy_and_motion": "Te 60%, Cu 37%"}, {"frequency_cm-1": 163, "symmetry": "B", "allowed_in": "Raman and infrared", "gruneisen_parameter": 2.2, "slope_cm-1_per_GPa": 5.4, "kinetic_energy_and_motion": "Te 57%, Cu 41%"}, {"frequency_cm-1": 169, "symmetry": "A", "allowed_in": "Raman and infrared", "gruneisen_parameter": 2.4, "slope_cm-1_per_GPa": 6.2, "kinetic_energy_and_motion": "Cu 54%, Te 46%"}, {"frequency_cm-1": 203, "symmetry": "B", "allowed_in": "Raman and infrared", "gruneisen_parameter": 0.95, "slope_cm-1_per_GPa": 3.0, "kinetic_energy_and_motion": "Te 39%, S 32%, Al 28%"}, {"frequency_cm-1": 226, "symmetry": "A", "allowed_in": "Raman and infrared", "gruneisen_parameter": 1.65, "slope_cm-1_per_GPa": 5.7, "kinetic_energy_and_motion": "S 51%, Al 25%, Cu 15%"}, {"frequency_cm-1": 271, "symmetry": "B", "allowed_in": "Raman and infrared", "gruneisen_parameter": 2.35, "slope_cm-1_per_GPa": 9.8, "kinetic_energy_and_motion": "S 83%; stretches Cu–S"}, {"frequency_cm-1": 289, "symmetry": "B", "allowed_in": "Raman and infrared", "gruneisen_parameter": 1.33, "slope_cm-1_per_GPa": 5.9, "kinetic_energy_and_motion": "Al 82%, Te 17%"}, {"frequency_cm-1": 310, "symmetry": "A", "allowed_in": "Raman and infrared", "gruneisen_parameter": 1.38, "slope_cm-1_per_GPa": 6.6, "kinetic_energy_and_motion": "Al 87%"}, {"frequency_cm-1": 321, "symmetry": "A", "allowed_in": "Raman and infrared", "gruneisen_parameter": 1.05, "slope_cm-1_per_GPa": 5.2, "kinetic_energy_and_motion": "Al 89%"}, {"frequency_cm-1": 328, "symmetry": "B", "allowed_in": "Raman and infrared", "gruneisen_parameter": 1.1, "slope_cm-1_per_GPa": 5.6, "kinetic_energy_and_motion": "Al 90%"}, {"frequency_cm-1": 390, "symmetry": "A", "allowed_in": "Raman and infrared", "gruneisen_parameter": 1.45, "slope_cm-1_per_GPa": 8.7, "kinetic_energy_and_motion": "Al 67%, S 32%; stretches Al–S"}, {"frequency_cm-1": 392, "symmetry": "B", "allowed_in": "Raman and infrared", "gruneisen_parameter": 1.65, "slope_cm-1_per_GPa": 10.0, "kinetic_energy_and_motion": "S 51%, Al 48%; stretches Al–S"}], "bulk_modulus_GPa": 65, "percent_change_of_axes_for_1_percent_of_volume": {"a": 0.31, "b": 0.36, "c": 0.33}}, "ground_state": {"method": "r²SCAN+rVV10", "program": "dft", "energy_above_hull_meV_per_atom": 33, "magnetic_order": "none"}, "notes_on_the_results": {"notes": ["A separate calculation of its harmonic spectrum, by frozen waves, found no imaginary mode at its own wavevectors."]}, "run_times": {"this_property": ["r²SCAN+rVV10 relaxation in a fixed cell, 7 runs (8 atoms, 200 k-points): from 10 s (1 step) to 24 s (4 steps) on 16 vCPUs (AMD EPYC), summing to 2.1 min.", "r²SCAN+rVV10 finite-difference Γ-point phonons with their ground state, 3 runs (8 atoms, 128 k-points): 89 s to 2.8 min each on 16 vCPUs (AMD EPYC), summing to 5.9 min.", "Together these used 2.1 vCPU-hours."]}}